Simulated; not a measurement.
{"formula": "Ca3AuN", "space_group": "Pm-3m", "property": "Bader charges", "method": {"name": "r²SCAN, with Bader's analysis of the density", "program": "our DFT code", "known_error": "In our tests on over 100 crystals, our DFT code's and VASP's mean charges of an element differed by 0.01 e in the median, and by about 0.3 e at most, in perchlorates, where our DFT code's match a calculation with all the electrons."}, "notes": ["A Bader charge is not an oxidation state: in a salt it's usually smaller, and in an alloy it also counts how the atoms share the space.", "Our own script averages the atoms' charges, and gives any maximum of the density on a bond between two like atoms of a non-metal or metalloid to those atoms.", "Electrons between the atoms, as in an electride, count as an atom's unless the density has a maximum there.", "The values leave out spin–orbit coupling."], "values": {"mean_charges_e": {"Ca": 1.36, "Au": -2.03, "N": -2.05}, "mean_basin_volumes_Å3": {"Ca": 14.6, "Au": 47.3, "N": 19.7}}, "structure": {"cell": {"a": 4.804}, "sites": [["Ca", "3c", 0, 0.5, 0.5], ["Au", "1a", 0, 0, 0], ["N", "1b", 0.5, 0.5, 0.5]], "relaxed_in": "r²SCAN", "starting_structure": "a measured one from the Crystallography Open Database"}, "ground_state": {"method": "r²SCAN", "program": "our DFT code", "energy_above_hull_meV_per_atom": 34, "magnetic_order": "none"}, "notes_on_the_results": {"notes": ["The remaining notes are on the crystal's structure and ground state.", "Spin–orbit coupling takes the ground state's density of states at the Fermi level from 0.49 to 0.38 per eV per atom."]}, "run_times": {"this_property": ["Our DFT code, r²SCAN single point with Bader charges (5 atoms, 864 k-points): 5 s on 4 vCPUs (AMD EPYC)."]}}